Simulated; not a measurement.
{"formula": "Ba3MgSb2O9", "space_group": "P6_3/mmc", "property": "relaxed structure and ground state", "method": {"name": "RPBE", "program": "dft", "in_general": "The crystal is relaxed with density functional theory in a plane-wave PAW code, using RPBE, a GGA functional, with spin. DFT starts from a learned potential's guess (PET-MAD or PET-OMat) where that lies near the starting structure, and from the starting structure too where the guess goes far. A few collinear magnetic orders are tried wherever a moment survives, and the relaxation keeps the starting symmetry unless such an order lowers it. All this is at 0 K, for perfectly ordered crystals, without zero-point energy, spin–orbit coupling, a Hubbard U or long-range dispersion forces."}, "structure": {"cell": {"a": 5.985, "c": 14.81}, "sites": [["Ba", "2b", 0, 0, 0.25], ["Ba", "4f", "1/3", "2/3", 0.0871], ["Mg", "2a", 0, 0, 0], ["Sb", "4f", "1/3", "2/3", 0.6518], ["O", "6h", 0.5186, 0.0372, 0.25], ["O", "12k", 0.1699, 0.3398, 0.584]], "relaxed_in": "RPBE", "starting_structure": "a measured one from the Crystallography Open Database", "before_relaxation": {"space_group": "P6_3/mmc", "cell": {"a": 5.844, "c": 14.409}, "sites": [["Ba", "2b", 0, 0, 0.25], ["Ba", "4f", "1/3", "2/3", 0.0911], ["Mg", "2a", 0, 0, 0], ["Sb", "4f", "1/3", "2/3", 0.6507], ["O", "6h", 0.5192, 0.0384, 0.25], ["O", "12k", 0.1695, 0.339, 0.5839]]}}, "values": {"volume_Å3_per_atom": 15.31, "density_g_per_cm3": 5.96, "formation_energy_eV_per_atom": -2.084, "band_gap_eV": 2.62, "least_direct_gap_eV": 2.62, "magnetic_order": "none"}, "measured": ["Measured at an unlisted temperature: a = 5.844 Å and c = 14.409 Å (Lufaso et al., Chemistry of Materials, 2005; COD 4000604). The relaxed volume is 7.8% larger. In the measured cell, the relaxed fractional coordinates put every atom within 0.06 Å of its measured place."], "notes_on_the_results": {"notes": ["Relaxed Ba₃MgSb₂O₉: space group P6_3/mmc, 30 atoms in the primitive cell, 15.31 Å³ per atom, 5.96 g/cm³", "Neighbours: Ba1 has 12 O (6 at 3.00 and 6 at 3.02 Å) [BaO₁₂ anticuboctahedron]. Ba2 has 12 O (6 at 2.99, 3 at 3.05 and 3 at 3.08 Å) [BaO₁₂ cuboctahedron]. Mg has 6 O at 2.16 Å [MgO₆ octahedron]. Sb has 6 O (3 at 1.97 and 3 at 2.11 Å) [SbO₆ octahedron, angles 78 to 96°]. O1 has 2 Sb at 2.11 Å (87° apart) and 4 Ba (2 at 3.00 and 2 at 3.08 Å). O2 has 1 Sb at 1.97 Å, 1 Mg at 2.16 Å and 4 Ba (2 at 2.99, 1 at 3.02 and 1 at 3.05 Å). The shortest Sb–Sb distance is 2.91 Å, Ba–Sb 3.54 Å and Ba–Mg 3.69 Å.", "Formation energy: −2.084 eV per atom, from bcc Ba (space group Im-3m), hcp Mg (space group P6_3/mmc), rhombohedral Sb (space group R-3m) and O₂ molecules.", "Magnetism: no moments survive from a start with parallel spins.", "Band gap (RPBE): 2.62 eV, direct, at Γ."]}, "run_times": {"this_calculation": ["RPBE single point, 2 runs (30 atoms): 28 s (32 k-points, spin-polarised) and 45 s (147 k-points) on 4 vCPUs (Intel Xeon).", "RPBE relaxation (30 atoms, 32 k-points, 8 steps): 31 s on 4 vCPUs (Intel Xeon).", "RPBE single point with band energies (30 atoms, 32 k-points, bands at 40 k-points): 14 s on 16 vCPUs (Intel Xeon).", "RPBE single point with band energies (30 atoms, 32 k-points, bands at 3 k-points): 18 s on 4 vCPUs (Intel Xeon).", "Together these used 12 vCPU-minutes."]}}